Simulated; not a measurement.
{"formula": "Mg2P2Se6", "space_group": "R-3", "property": "point defect", "of": {"defect": "S on Se's site"}, "method": {"name": "HSE06 supercell at one k-point, with the atoms held where r²SCAN+rVV10 left them after a search in PBEsol, and corrected for its size", "program": "VASP 6.6.1, with our DFT code for the band gap and the permittivities, and pydefect 0.10.1 for the correction", "known_error": "This sort of defect wasn't checked systematically, but donors' levels deeper than 0.1 eV were 0.3 eV from measured ones on average, and anion vacancies' 0.5 eV."}, "notes": ["Charges from +2 to −2 were calculated, in a supercell of 50 atoms whose images lie 10.0 Å apart. There, at one mean-value k-point, away from Γ, VASP relaxed 13 defect structures with PBEsol, and then, with r²SCAN+rVV10, the best at each charge that the defect held. A relaxation stops, often at its first step in the second functional, once it is predicted to gain under 4 meV more in the first or 8 meV in the second, and that gain is counted. One that runs out of steps may have up to 50 meV left. The size correction (after Kumagai and Oba) uses a static permittivity of 5.0 to 10.5 by axis.", "An electron that might trap itself beside it wasn't sought. Only the nearest neighbours are listed, so longer bonds may be left out.", "The remaining notes are on the crystal's structure and ground state.", "The gap in r²SCAN+rVV10 is typically 20 to 30% too narrow, by our tests."], "caution": "Some of these results are doubtful; see the notes after them.", "values": {"host_band_gap_eV": 3.01, "stable_charges": null, "transition_levels": [{"charges": "0/-2", "above_valence_band_eV": null, "below_conduction_band_eV": null}]}, "structure": {"cell": {"a": 6.394, "c": 20.234}, "sites": [["Mg", "6c", 0, 0, 0.1678], ["P", "6c", 0, 0, 0.4451], ["Se", "18f", 0.0016, 0.3384, 0.2514]], "relaxed_in": "r²SCAN+rVV10", "starting_structure": "a measured one from the Crystallography Open Database"}, "ground_state": {"method": "r²SCAN+rVV10", "program": "our DFT code", "energy_above_hull_meV_per_atom": 0, "magnetic_order": "none"}, "notes_on_the_results": {"notes": ["VASP then ran HSE06 on three of the defect's structures and on the perfect cell, with the atoms held. Those are the states that were stable in r²SCAN or might become so, and the hybrid hasn't tested any other charge. The valence-band top is the perfect cell's highest level, moved by r²SCAN's step from its k-point to the true top, and the gap of 3.0 eV is HSE06's by our DFT code.", "The study in r²SCAN has these doubts. At a charge of −2, but for the move of the conduction-band bottom to HSE06's, electrons are bound hardly more deeply than in the perfect crystal, if at all, and may lie on the host. So that charge isn't counted. Whether a charge more negative than 0 is stable isn't known, since that turns on an energy that this method can't give. The hybrid ran only on its structures, so a level beside a charge of −2 isn't settled here either.", "As the Fermi level rises through the gap, the defect's charge seems to go from 0 to −2. (0/−2) isn't settled, and came out 2.72 eV above the valence-band top and 0.29 eV below the conduction-band bottom. It takes more than one electron at once (negative U), and there the charge −1 lies 0.10 eV higher. No positive state was found to be stable in the gap.", "Counting from the valence-band top, the study from r²SCAN+rVV10's energies, in the same gap, has (0/−2) at 2.62 eV. Not all of that study's levels are settled.", "At a charge of 0, it has 1 P at 2.04 Å, where Se had 1 P at 2.19 Å. At a charge of −2, it has 1 P at 2.03 Å, where Se had 1 P at 2.19 Å, and 2 P atoms have moved 0.6 to 0.7 Å away from the defect's site.", "That near the conduction-band bottom, and at so high a charge, (0/−2) may not lie in the gap at all, given the error of the correction for the cell's size.", "HSE06 often makes so wide a gap too narrow, by a few tenths of an eV or, in the widest, by over 2 eV, so levels may lie further from one edge or both than is given, and one just inside the true gap may be missed."]}, "run_times": {"this_property": ["Our DFT code, r²SCAN single point, 2 runs (10 atoms): 6 s (50 k-points) and 24 s (196 k-points) on 4 vCPUs (Intel Xeon).", "Our DFT code, r²SCAN single point with band energies, 4 runs (10 atoms): from 7 s (50 k-points, bands at 45 k-points) to 22 s (50 k-points, bands at 65 k-points) on 4 vCPUs, summing to 48 s.", "Our DFT code, HSE06 single point with band energies (10 atoms, 50 k-points, bands at 4 k-points): 74 s on 16 vCPUs (AMD EPYC).", "Our DFT code, r²SCAN DFPT Γ-point phonons, permittivity and Born charges with their ground state (10 atoms, 81 k-points, further k-points of its own for the field's response): 52 s on 16 vCPUs (AMD EPYC).", "pydefect, finite-size charge corrections, 16 runs: 2 to 3 s each on 4 vCPUs, summing to 34 s.", "Its runs, timed or not, include those on the perfect crystal, and the semilocal search for the defect's structures."]}}